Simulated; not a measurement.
{"formula": "C11H12O5N2", "space_group": "P1", "property": "relaxed structure and formation energy", "method": {"name": "r²SCAN+rVV10", "program": "dft", "known_error": "On molecular and organic crystals with hydrogen in our tests, none with a Hubbard U, it put 14 formation energies 0.1 eV per atom below their measured enthalpies, and made volumes 5% too small, on average. Its competing phases and elements may have used any of our builds. Put on one zero, their energies agreed within 0.13 meV per atom in nine of ten, but about one magnetic run in fifty ended in another state."}, "notes": ["The hull is built from a list of measured and predicted phases of these elements, in the same method. Most of those were relaxed by a learned potential and then loosely by DFT, which in a few left the potential's cell as it was.", "The formation energy leaves out zero-point energy, which matters with so much hydrogen, and in our tests those of compounds rich in N–H bonds lay 0.06 to 0.19 eV per atom below their measured enthalpies.", "The cohesive energy is relative to free atoms, and not to free molecules.", "An organic compound can lie far above the hull and still keep, since its bonds change only over high barriers.", "A label such as C1 counts that element's sites, in the structure's order.", "The formation energy is relative to graphite, H₂ molecules, O₂ molecules and N₂ molecules.", "Our list of phases has no other structure of this formula, so none was compared.", "In a crystal of molecules, the gap in r²SCAN+rVV10 was typically 35 to 45% narrower than by G₀W₀ in our tests."], "values": {"formation_energy_eV_per_atom": -0.285, "energy_above_hull_meV_per_atom": 306, "cohesive_energy_eV_per_atom": 4.84, "band_gap_eV": 2.77, "gap_is_direct": false, "least_direct_gap_eV": 2.8, "density_g_per_cm3": 1.53, "volume_Å3_per_atom": 9.1, "magnetic_order": "none", "dimensions_of_bonding": 0, "is_polar": true, "nearest_neighbours_Å": {"H–N": 1.02, "C–H": 1.08, "C–O": 1.21, "O–N": 1.22, "C–C": 1.38}, "neighbours": {"C1, C4 and C10": "1 H at 1.08 Å and 2 C at 1.38 to 1.39 Å (C–C–C 120 to 121°)", "C2": "1 O at 1.24 Å, 1 N at 1.35 Å and 1 C at 1.50 Å", "C3 and C11": "2 C at 1.39 to 1.40 Å and 1 N at 1.40 to 1.46 Å", "C5 and C7": "3 H at 1.09 to 1.10 Å and 1 C at 1.49 to 1.50 Å", "C6": "2 H at 1.09 Å (109° apart), 1 O at 1.43 Å and 1 C at 1.51 Å (O–C–C 112°)", "C8": "2 O at 1.21 and 1.35 Å (122° apart) and 1 C at 1.49 Å", "C9": "3 C (1 at 1.39, 1 at 1.40 and 1 at 1.51 Å)", "H1, H2, H3, H4, H5, H7, H8, H9, H10, H11 and H12": "1 C at 1.08 to 1.10 Å", "H6": "1 N at 1.02 Å, facing 1 O at 1.81 Å (N–H···O 168°)", "O1": "2 C at 1.35 and 1.43 Å (116° apart)", "O2 and O5": "1 N at 1.22 to 1.23 Å", "O3 and O4": "1 C at 1.21 to 1.24 Å", "N1": "1 H at 1.02 Å and 2 C at 1.35 and 1.40 Å (C–N–C 124°)", "N2": "2 O at 1.22 and 1.23 Å (124° apart) and 1 C at 1.46 Å"}, "lowest_mixture_of_other_formulas": [{"formula": "(NH4)2CO3·H2O", "space_group": "Pnma", "share_of_atoms": 0.567, "formation_energy_eV_per_atom": -0.855, "structure_is_from": "OQMD"}, {"formula": "C", "share_of_atoms": 0.333}, {"formula": "H2O", "space_group": "R-3", "share_of_atoms": 0.1, "formation_energy_eV_per_atom": -1.067, "structure_is_from": "the Materials Project"}], "energy_above_that_mixture_meV_per_atom": 306}, "measured": ["Measured at 150 K: a = 4.851 Å, b = 6.288 Å, c = 9.781 Å, α = 99.96°, β = 101.26° and γ = 91.04° (Mazurek et al., Acta Crystallographica C, 1998; COD 2007300). The relaxed volume is 5.2% smaller. In the measured cell, the relaxed fractional coordinates put every atom but H within 0.13 Å of its measured place, and every H within 0.33 Å. A measured place of H is often rough, above all where it was found with X-rays, which hardly see H and put it too near the atom that it is bonded to.", "Measured: volume 9.59 Å³/atom (150 K, diffraction)."], "structure": {"cell": {"a": 4.817, "b": 6.034, "c": 9.695, "alpha": 99.78, "beta": 100.5, "gamma": 89.76}, "sites": [["C", "1a", 0, 0, 0], ["C", "1a", 0.0086, 0.8931, 0.4697], ["C", "1a", 0.0332, 0.8547, 0.2182], ["C", "1a", 0.1265, 0.0036, 0.1406], ["C", "1a", 0.1791, 0.9349, 0.6172], ["C", "1a", 0.4535, 0.5223, 0.9334], ["C", "1a", 0.5161, 0.4119, 0.5552], ["C", "1a", 0.5871, 0.4037, 0.7104], ["C", "1a", 0.6842, 0.693, 1.0082], ["C", "1a", 0.7794, 0.8483, 0.9351], ["C", "1a", 0.8165, 0.698, 0.1501], ["H", "1a", 0.067, 0.1197, 0.9404], ["H", "1a", 0.1057, 0.0893, 0.6744], ["H", "1a", 0.1358, 0.7978, 0.6714], ["H", "1a", 0.2906, 0.1275, 0.1936], ["H", "1a", 0.2527, 0.566, 0.966], ["H", "1a", 0.3704, 0.8958, 0.3878], ["H", "1a", 0.2885, 0.4064, 0.5171], ["H", "1a", 0.4051, 0.9467, 0.6181], ["H", "1a", 0.5083, 0.3545, 0.9553], ["H", "1a", 0.5987, 0.5708, 0.5364], ["H", "1a", 0.6167, 0.2753, 0.496], ["H", "1a", 0.6812, 0.8498, 0.8256], ["O", "1a", 0.3998, 0.5164, 0.7824], ["O", "1a", 0.4801, 0.4764, 0.2056], ["O", "1a", 0.748, 0.8777, 0.4478], ["O", "1a", 0.7879, 0.3126, 0.7695], ["O", "1a", 0.9162, 0.4387, 0.3013], ["N", "1a", 0.1561, 0.8751, 0.3626], ["N", "1a", 0.7329, 0.5269, 0.2258]], "relaxed_in": "r²SCAN+rVV10", "before_relaxation": {"source": "a measured one from the Crystallography Open Database", "space_group": "P1", "cell": {"a": 4.851, "b": 6.288, "c": 9.781, "alpha": 99.96, "beta": 101.26, "gamma": 91.04}, "sites": [["C", "1a", 0, 0, 0], ["C", "1a", 0.0013, 0.8876, 0.4617], ["C", "1a", 0.0292, 0.8542, 0.2136], ["C", "1a", 0.1221, 0.0047, 0.141], ["C", "1a", 0.1698, 0.9214, 0.6106], ["C", "1a", 0.4629, 0.523, 0.9196], ["C", "1a", 0.5428, 0.4031, 0.5476], ["C", "1a", 0.604, 0.399, 0.7029], ["C", "1a", 0.6912, 0.6921, 0.9984], ["C", "1a", 0.7867, 0.8471, 0.9301], ["C", "1a", 0.8181, 0.6982, 0.1402], ["H", "1a", 0.0608, 0.1143, 0.9549], ["H", "1a", 0.1128, 0.0443, 0.6569], ["H", "1a", 0.1288, 0.8103, 0.6589], ["H", "1a", 0.2528, 0.1013, 0.1879], ["H", "1a", 0.2778, 0.5513, 0.9439], ["H", "1a", 0.3368, 0.8903, 0.3799], ["H", "1a", 0.3458, 0.3863, 0.5159], ["H", "1a", 0.3778, 0.9283, 0.6169], ["H", "1a", 0.5068, 0.3883, 0.9379], ["H", "1a", 0.5768, 0.5233, 0.5329], ["H", "1a", 0.6218, 0.2733, 0.4829], ["H", "1a", 0.7048, 0.8293, 0.8329], ["O", "1a", 0.4212, 0.5141, 0.7689], ["O", "1a", 0.4781, 0.4833, 0.1928], ["O", "1a", 0.7424, 0.876, 0.4362], ["O", "1a", 0.7932, 0.3095, 0.7654], ["O", "1a", 0.9138, 0.4433, 0.2851], ["N", "1a", 0.1523, 0.8703, 0.3582], ["N", "1a", 0.7305, 0.5305, 0.2124]]}}, "notes_on_the_results": {"notes": ["DFT reaches this structure both by itself and after a learned potential has taken the relaxation's first steps. No distortion of lower symmetry was looked for, except any that an order of spins or orbitals brings, so the crystal may be unstable against one.", "Its volume ends 5% smaller than in the measured structure from which it began. The calculation leaves out thermal and zero-point expansion.", "The strongest bonds, judged by their lengths, form separate C₁₁H₁₂O₅N₂ groups, and the shortest contact between those is H–O at 1.81 Å. Between atoms other than H it is O–N at 2.82 Å.", "No moments survive from a start with parallel spins.", "The band gap is indirect, from the zone-boundary point k = (0.5, −0.5, 0) to the zone-boundary point k = (0, 0.5, −0.5). The least direct gap lies at the zone-boundary point k = (0, 0.5, 0). Here k is in the reciprocal axes of the conventional cell."]}, "run_times": {"relaxation_and_ground_state": ["The learned potential PET-MAD, first guess at the structure, which DFT may not use (30 atoms): 22 s on 4 vCPUs (Intel Xeon).", "r²SCAN+rVV10 single point, 2 runs (30 atoms, 36 k-points, spin-polarised): 13 to 15 s each on 16 vCPUs (Intel Xeon).", "r²SCAN+rVV10 relaxation, 3 runs (30 atoms): from 10 s (144 k-points, 2 steps) to 36 s (36 k-points, 14 steps) on 16 vCPUs, summing to 62 s.", "r²SCAN+rVV10 single point with band energies, 3 runs (30 atoms, 36 k-points): from 8 s (bands at 15 k-points) to 17 s (bands at 138 k-points) on 16 vCPUs, summing to 36 s.", "Together these used 35 vCPU-minutes."]}}